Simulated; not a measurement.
{"formula": "CsSrBr3", "space_group": "Pnma", "property": "spin–orbit splittings at the band edges", "method": {"name": "r²SCAN with spin–orbit coupling", "program": "dft", "known_error": "In our tests on 11 semiconductors with no atom heavier than tellurium, r²SCAN's split-off energies were typically 5% under the measured ones (in Carrier and Wei, arXiv:cond-mat/0403409), while its gaps are usually too narrow, and its spin splittings have had only one test against measurement (Sakano et al., arXiv:1205.3005)."}, "notes": ["The bands, and so the gap, were made self-consistent with spin–orbit coupling, with no atom moved.", "The crystal has an inversion, which with time reversal keeps every level twofold, so no band's spins are split.", "The remaining notes are on the crystal's structure and ground state.", "The gap of a halide in r²SCAN+rVV10 is typically 25 to 35% too narrow, by our tests."], "values": {"r²SCAN_gap_without_the_coupling_eV": 5.37, "r²SCAN_gap_with_the_coupling_eV": 5.25, "valence_top_at": "Γ", "conduction_bottom_at": "Γ", "valence_spin_splitting_meV": 0, "valence_spin_splitting_coefficient_α_eV_Å": 0, "conduction_spin_splitting_meV": 0, "conduction_spin_splitting_coefficient_α_eV_Å": 0}, "structure": {"cell": {"a": 8.429, "b": 11.752, "c": 8.038}, "sites": [["Cs", "4c", 0.0648, 0.25, 0.48], ["Sr", "4a", 0, 0, 0], ["Br", "4c", 0.4888, 0.25, 0.5743], ["Br", "8d", 0.1987, 0.5384, 0.6941]], "relaxed_in": "r²SCAN+rVV10", "starting_structure": "a calculated one from the Materials Project"}, "ground_state": {"method": "r²SCAN+rVV10", "program": "dft", "energy_above_hull_meV_per_atom": 19, "magnetic_order": "none"}, "notes_on_the_results": {"notes": ["Without the coupling, neither edge is a threefold level that lies clear of the other bands, so no split-off energy is given."]}, "run_times": {"this_property": ["r²SCAN single point (20 atoms, 18 k-points): 46 s on 4 vCPUs (Intel Xeon).", "r²SCAN single point (20 atoms, 72 k-points): 6 s on 16 vCPUs (AMD EPYC).", "r²SCAN single point with band energies, 2 runs (20 atoms, 18 k-points): 8 s (bands at 22 k-points) and 13 s (bands at 48 k-points) on 16 vCPUs (AMD EPYC).", "r²SCAN+SOC single point with band energies (20 atoms, 18 k-points, with a search for the band edges over many further k-points): 19 s on 16 vCPUs (AMD EPYC).", "Together these used 15 vCPU-minutes."]}}